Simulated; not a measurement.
{"step": "SiIN(CH3)2* → SiN(CH3)2* + I*", "face": "Mo₃Si(110)", "about": "Part of a network of reactions for the thermal atomic layer deposition of Mo3Si on itself. The slab was cut from the crystal at rev-vdW-DF2's lattice (a = 4.891 Å), and is 6.7 Å thick, with its lowest 44% of atoms held and Si outermost. In rev-vdW-DF2 it had the lowest surface energy of 15 endings of 5 low-index faces that aren't polar, each in its smallest cell, at chemical potentials midway between those of the film's equilibria with its two neighbouring solids. In rev-vdW-DF2's tests of this slab with Cl, CO and an adatom, a finer k-mesh than the energies' moved an energy of adsorption by up to 0.008 eV (0.5%), a wider cell (where the site was the same) by 0.005 eV (0.3%), and more held layers by 0.05 eV (3.1%), where the percentages are of those energies' mean size.", "method": "Plane-wave PAW DFT in our DFT code. rev-vdW-DF2 made the structures and vibrations, from starts that learned potentials proposed, and r²SCAN+rVV10, optB88-vdW and RPBE are single points on those structures. optB88-vdW is close kin to rev-vdW-DF2, so their agreement shows little, and RPBE has no dispersion, so it binds large fragments too weakly. A star marks what is adsorbed. Each fragment is alone in its cell on a clean face, where a film that grows is crowded and rough. Energies are electronic, with no zero-point energy unless they say so. The slab is Mo48Si24, with its lowest 32 atoms held, in a cell of 1.35 nm² by 25 Å, with a dipole correction. Its k-mesh is 2×2 shifted for structures and 3×3 shifted for energies, which are extrapolated from a Gaussian smearing of 0.2 eV. Each energy had a search for lower electronic states. rev-vdW-DF2's also tested for a magnet, and the other methods have spin only where it found one. Wavenumbers are with the slab held still, so by the reduced mass the stretch of a bond to one of its atoms is too low, by up to about half where that atom is much the lighter. Reactants and products are each at their lowest found, and apart, from runs that aren't among those timed here. Atoms count as bonded within 1.22 times the sum of their covalent radii plus 0.1 Å, and hollows of different stacking aren't told apart.", "search": "The learned potential PET-MAD began 18 scans and 40 guesses with the bonds half made, and refined the lowest, which it also tried at 24 other places. Another learned potential climbed from 32 copies of the lowest tops. DFT tried 4 of the lowest paths, and a lower one may exist. Moves between sites and conformers are taken to be faster than the step. One calculator jumped between all these structures, which is the likely cause of any warning on its trajectory's energy.", "known_errors": ["Against 15 barriers of small molecules on Ru, Rh, Ir and NiAl, derived from measurements (three are those of functionals that match molecular beams, one of them RPBE), the mean absolute error was 0.41 eV (46% of the mean size) in rev-vdW-DF2, 0.50 (55%) in r²SCAN+rVV10, 0.35 (39%) in optB88-vdW and 0.16 (18%) in RPBE. On average rev-vdW-DF2 put the 7 from the gas 0.56 eV (77%) too low, the 5 splittings on the surface 0.29 eV (31%) too low and the 3 recombinations 0.28 eV (22%) too high. In rev-vdW-DF2, 29 differences between them of over 0.2 eV (0.87 on average) were 58% off, and 86% had the right sign. So rev-vdW-DF2 missed our pass mark (0.2 eV and 25%, with differences under 50% off and 85% right in sign). RPBE met it. Trends between faces are barely tested. No measured case had a halogen, a precursor or a large ligand, or was on Mo or a silicide.", "A random 162 steps were searched again on PET-MAD alone, about three times as hard and from another seed. In rev-vdW-DF2 its top was over 0.1 eV lower (about 14% of a typical barrier) in 24, and that much higher in 11. Only 10 of the lower ones were converged saddles that lead to the products, and those were at most 0.5 eV lower.", "As a test of the program alone, VASP made r²SCAN+rVV10 single points on the same structures for 1099 steps of smaller fragments without spin. Its barriers differed from our DFT code's by a mean 0.004 eV (0.6% of their mean size), and by at most 0.03."], "outcome": "The top is a saddle that was converged on DFT's forces, with a negative curvature along its mode. DFT relaxations from its two sides gave the structures before and after it. Those could stop at 0.05 eV/Å, so either may be a shelf and no true minimum.", "top_above_the_reactants_eV": {"rev-vdW-DF2": 0.24, "r²SCAN+rVV10": 0.32, "optB88-vdW": 0.24, "RPBE": 0.07, "range": "0.25 eV, 115% of their mean size (0.08 eV without RPBE)"}, "reaction_energy_eV": {"rev-vdW-DF2": -0.04, "r²SCAN+rVV10": 0.03, "optB88-vdW": 0.07, "RPBE": 0.08, "range": "0.12 eV, of values near zero (0.11 eV without RPBE)", "signs": "differ"}, "rates": {"about": "By transition-state theory, at kT/h over the highest in free energy of the top and the two sides, with no tunnelling, diffusion or count of equivalent paths. Where two fragments meet, a constant is per site, and is to be multiplied by both coverages. The adsorbate's atoms vibrate harmonically on a rigid slab, with imaginary modes and those under 50 cm⁻¹ raised to that, which understates the entropy of what is loosely bound.", "°C": [200, 300, 400], "forward": {"rev-vdW-DF2_zero_point_change_to_the_top_eV": -0.04, "rev-vdW-DF2_prefactor_over_the_top_at_300_°C_per_s": "2.0e+14", "log10_rate_constant_per_s": {"rev-vdW-DF2": [12.1, 12.5, 12.9], "r²SCAN+rVV10": [11.2, 11.8, 12.2], "optB88-vdW": [12.1, 12.5, 12.9], "RPBE": [12.9, 13.1, 13.1], "range": [1.7, 1.3, 0.9], "range_without_RPBE": [0.9, 0.7, 0.7]}}, "backward": {"rev-vdW-DF2_zero_point_change_to_the_top_eV": -0.01, "rev-vdW-DF2_prefactor_over_the_top_at_300_°C_per_s": "6.3e+13", "log10_rate_constant_per_s": {"rev-vdW-DF2": [10.9, 11.4, 11.8], "r²SCAN+rVV10": [10.7, 11.3, 11.7], "optB88-vdW": [12.1, 12.4, 12.6], "RPBE": [13.0, 13.0, 13.0], "range": [2.3, 1.7, 1.3], "range_without_RPBE": [1.4, 1.1, 0.9]}}}, "in_rev-vdW-DF2": {"apart": {"SiIN(CH3)2*": "N to 1 Mo; Si to 2 Mo and 1 Si", "SiN(CH3)2*": "N to 1 Si; Si to 3 Mo and 2 Si", "I*": "I to 1 Mo and 1 Si"}, "along_the_path": {"before": {"eV_against_the_top_on_the_structures_mesh": -0.05, "parting_Si10–I11_Å": 2.77, "bonded": "Si to 1 Mo and 1 Si; I to 1 Mo"}, "top": {"eV_against_the_top_on_the_structures_mesh": 0.0, "parting_Si10–I11_Å": 3.22, "bonded": "Si to 2 Mo and 1 Si; I to 1 Mo"}, "after": {"eV_against_the_top_on_the_structures_mesh": -0.3, "parting_Si10–I11_Å": 4.76, "bonded": "Si to 2 Mo and 2 Si; I to 1 Mo and 1 Si"}}, "at_the_top": {"bonds_to_the_slab_Å": {"Si10–Si(s)": [2.38], "Si10–Mo(s)": [2.42, 2.99], "I11–Mo(s)": [2.88]}, "own_bonds_Å": {"C1–N5": 1.46, "N5–C6": 1.46, "N5–Si10": 1.7}, "bader_charge_e": -0.28, "bader_charges_e": {"C1": 0.34, "N5": -1.46, "C6": 0.35, "Si10": 0.84, "I11": -0.43}, "work_function_eV": {"clean": 4.7, "with_it": 4.37}, "d_band_centre_of_the_bonded_atoms_when_clean_eV": -0.28, "largest_move_of_a_slab_atom_Å": 0.15, "wavenumbers_cm-1": "91i 34 41 45 58 66 102 145 179 188 192 275 329 387 693 981 1048 1072 1120 1156 1274 1395 1418 1420 1430 1441 1464 2898 2901 2945 2952 3007 3020", "structure_Å": "C1 0.00 0.00 3.81; H2 0.91 -0.59 4.01; H3 -0.46 0.28 4.77; H4 0.29 0.92 3.28; N5 -0.93 -0.78 3.00; C6 -1.40 -2.01 3.62; H7 -0.54 -2.67 3.84; H8 -1.92 -1.80 4.56; H9 -2.08 -2.54 2.95; Si10 -1.53 -0.17 1.52; I11 -4.57 0.44 2.39; Mo(s) -0.55 -2.02 -0.62; Mo(s) -1.35 1.09 -0.53; Si(s) -2.98 -1.27 -0.01; Mo(s) -4.57 0.76 -0.48"}}, "run_times": ["a search for a fragment's poses with the learned potential PET-MAD (83 atoms): 488 s on 16 vCPUs (AMD EPYC).", "a search for a step's saddles with the learned potential PET-MAD (83 atoms): 910 s on 16 vCPUs (AMD EPYC).", "rev-vdW-DF2 search for a saddle and its ends in our DFT code, with the learned potential PET-MAD choosing the steps, 2 runs (83 atoms): 303 to 663 s each on 16 vCPUs (AMD EPYC).", "rev-vdW-DF2 relaxation of a slab in our DFT code (72 atoms): 31 s on 16 vCPUs (AMD EPYC).", "rev-vdW-DF2 single point on a slab in our DFT code, with a search for lower electronic states, 3 runs (72 to 83 atoms): 15 to 1,476 s each on 16 vCPUs (AMD EPYC, Intel Xeon).", "r²SCAN+rVV10 single point on a slab in our DFT code, with a search for lower electronic states, 2 runs (72 to 83 atoms): 108 to 160 s each on 16 vCPUs (AMD EPYC).", "optB88-vdW single point on a slab in our DFT code, with a search for lower electronic states, 2 runs (72 to 83 atoms): 43 to 216 s each on 16 vCPUs (AMD EPYC, Intel Xeon).", "RPBE single point on a slab in our DFT code, with a search for lower electronic states, 2 runs (72 to 83 atoms): 35 to 46 s each on 16 vCPUs (AMD EPYC).", "searches for saddles and their ends with a learned potential, and not DFT (83 atoms): 30 s on one shared H100.", "rev-vdW-DF2 force constants of an adsorbate by finite differences in our DFT code, 2 runs (83 atoms): 1,650 to 1,706 s each on 16 vCPUs (Intel Xeon)."]}